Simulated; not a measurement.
{"formula": "CsTlNiI4", "space_group": "P2_1/m", "property": "magnetic ground state among collinear orders", "method": {"name": "r²SCAN+U+rVV10 (U = 2.4 eV on Ni)", "program": "dft", "known_error": "On oxides and halides with a U in our tests, it told rightly whether a magnet has a net moment or is an antiferromagnet in 158 of 184, missed measured ordered moments by 0.3 μB on average, and gave an order to 10 of 11 that really have none. Its competing phases and elements may have used any of our builds. Put on one zero, their energies agreed within 0.13 meV per atom in nine of ten, but about one magnetic run in fifty ended in another state."}, "notes": ["The moments are spins alone, and a site's is that within a sphere whose radius is about 0.4 of its atom's shortest bond.", "A label such as I1 counts that element's sites, in the structure's order.", "The values with spin–orbit coupling rest on a further run, with no atom moved and the spins started along c. All the others leave it out.", "In our tests on five chlorides and bromides, the gap in r²SCAN with a U was up to 1.5 eV too narrow.", "With spin–orbit coupling a gap in r²SCAN+U+rVV10 is usually too narrow, so it needn't be nearer the real one than the gap without."], "caution": "Some of these results are doubtful; see the notes after them.", "values": {"magnetic_order": "antiferromagnetic", "kind_of_order_is_decided_in_this_method": true, "net_moment_μB_per_formula_unit": 0.0, "site_moments_μB": {"Ni": [1.57, -1.57], "I1": [0.03, -0.03], "I2": [0.04, -0.04], "I3": [0.05, -0.05]}, "with_spin_orbit": {"sizes_of_spin_moments_μB": {"Ni": 1.56}}, "without_it_on_the_same_k_points": {"sizes_of_spin_moments_μB": {"Ni": 1.57}}, "list_of_orders": [{"order": "the ground state's order (spins opposed in half of the Ni–Ni pairs at 6.11 Å, all at 6.98 Å and half at 7.35 Å)", "energy_meV_per_magnetic_atom": -6.8}, {"order": "spins opposed in half of the Ni–Ni pairs at 6.11 Å, none at 6.98 Å and half at 7.35 Å", "energy_meV_per_magnetic_atom": -6.6}, {"order": "spins opposed in all of the Ni–Ni pairs at 6.11 Å, all at 6.98 Å and none at 7.35 Å", "energy_meV_per_magnetic_atom": -0.2}, {"order": "spins opposed in none of the Ni–Ni pairs at 6.11 Å, all at 6.98 Å and none at 7.35 Å", "energy_meV_per_magnetic_atom": -0.2}, {"order": "parallel spins", "energy_meV_per_magnetic_atom": 0}]}, "structure": {"cell": {"a": 6.982, "b": 7.937, "c": 10.483, "beta": 103.41}, "sites": [["Cs", "2e", 0.2044, 0.25, 0.4209], ["Tl", "2e", 0.6509, 0.25, 0.9638], ["Ni", "2e", 0.0986, 0.25, 0.8032], ["I", "2e", 0.1714, 0.25, 0.056], ["I", "2e", 0.7671, 0.25, 0.6334], ["I", "4f", 0.2918, -0.0067, 0.7469]], "relaxed_in": "r²SCAN+U+rVV10 (U = 2.4 eV on Ni)", "starting_structure": "a calculated one from the Alexandria database"}, "ground_state": {"method": "r²SCAN+U+rVV10", "program": "dft", "energy_above_hull_meV_per_atom": 31}, "notes_on_the_results": {"notes": ["By their coarse meshes of k-points, the list's energies can be several meV off.", "Spins are opposed in half of the Ni–Ni pairs at 6.11 Å and in all at 6.98 Å. The spins form (1 1 −2) layers 2.1 Å apart, two up and two down. With its spins parallel, the net moment is 2.00 μB per formula unit, which counts the spin outside the spheres too.", "This is the lowest state found from 11 collinear starts. The list's distances and energies, per Ni, are from rougher runs with fewer k-points, on the structure relaxed from parallel spins. With the two compared states relaxed and with the full k-points, this state lies 7.1 meV per Ni below parallel spins. The list leaves out further states, from −0.2 up.", "The electrons with a U may settle in several states, and this is the lowest that a search found in this cell.", "The ground state's band edges weren't searched for again with spin–orbit coupling, so its gap with that may be too wide."]}}